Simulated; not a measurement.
{"formula": "YZr3N4", "space_group": "Cmmm", "property": "relaxed structure and formation energy", "method": {"name": "r²SCAN", "program": "dft", "known_error": "On compounds other than oxides and halides in our tests, it missed measured formation enthalpies by 0.06 eV per atom and volumes by 1.6% on average. Its competing phases and elements may have used any of our builds. Put on one zero, their energies agreed within 0.13 meV per atom in nine of ten, but about one magnetic run in fifty ended in another state."}, "notes": ["A learned potential took the relaxation's first steps, and DFT finished it. No distortion of lower symmetry was looked for, except any that an order of spins or orbitals brings, so the crystal may be unstable against one.", "The hull is built from a list of measured and predicted phases of these elements, in the same method. Most of those were relaxed by a learned potential and then loosely by DFT, which in a few left the potential's cell as it was.", "In our tests the cohesive energies of 22 transition metals missed by 0.4 eV per atom on average, and a compound carries its elements' errors in proportion.", "The states at the Fermi level are averaged over about 0.1 eV.", "A label such as Zr1 counts that element's sites, in the structure's order.", "The formation energy is relative to hcp Y (ferromagnetic in r²SCAN, unlike the real metal; the moments lower that metal by about 40 meV per Y atom), ω-Zr (lower in r²SCAN than its usual form) and N₂ molecules.", "Our list of phases has no other structure of this formula, so none was compared."], "values": {"formation_energy_eV_per_atom": -1.941, "energy_above_hull_meV_per_atom": 22, "cohesive_energy_eV_per_atom": 6.98, "band_gap_eV": 0.0, "states_at_fermi_level_per_eV_per_atom": 0.29, "unenhanced_sommerfeld_coefficient_mJ_per_K2_per_mol_of_atoms": 0.67, "density_g_per_cm3": 6.91, "volume_Å3_per_atom": 12.58, "magnetic_order": "none", "dimensions_of_bonding": 3, "is_polar": false, "nearest_neighbours_Å": {"Zr–N": 2.27, "Y–N": 2.38}, "neighbours": {"Y": "6 N at 2.38 Å, 2 Y at 3.28 Å and 10 Zr at 3.29 Å [YN₆ octahedron]", "Zr1": "6 N (4 at 2.27 and 2 at 2.28 Å), 10 Zr (2 at 3.28 and 8 at 3.29 Å) and 2 Y at 3.29 Å [ZrN₆ octahedron]", "Zr2": "6 N at 2.33 Å, 8 Zr (2 at 3.28 and 6 at 3.29 Å) and 4 Y at 3.29 Å [ZrN₆ octahedron]", "N1": "4 Zr (2 at 2.27 and 2 at 2.33 Å) and 2 Y at 2.38 Å", "N2": "5 Zr (1 at 2.28 and 4 at 2.33 Å) and 1 Y at 2.38 Å"}, "lowest_mixture_of_other_formulas": [{"formula": "ZrN", "space_group": "P6_3/mmc", "share_of_atoms": 0.5, "formation_energy_eV_per_atom": -1.953, "structure_is_from": "our own calculations"}, {"formula": "YZrN2", "space_group": "R-3m", "share_of_atoms": 0.5, "formation_energy_eV_per_atom": -1.974, "structure_is_from": "Alexandria"}], "energy_above_that_mixture_meV_per_atom": 22}, "structure": {"cell": {"a": 6.589, "b": 9.304, "c": 3.284}, "sites": [["Y", "2a", 0, 0, 0], ["Zr", "2b", 0.5, 0, 0], ["Zr", "4f", 0.25, 0.25, 0.5], ["N", "4h", 0.2618, 0, 0.5], ["N", "4i", 0, 0.2554, 0]], "relaxed_in": "r²SCAN", "before_relaxation": {"source": "a calculated one from the Alexandria database", "space_group": "Cmmm", "cell": {"a": 6.645, "b": 9.352, "c": 3.299}, "sites": [["Y", "2a", 0, 0, 0], ["Zr", "2b", 0.5, 0, 0], ["Zr", "4f", 0.25, 0.25, 0.5], ["N", "4h", 0.2609, 0, 0.5], ["N", "4i", 0, 0.2549, 0]]}}, "notes_on_the_results": {"notes": ["Through its 6 N, Y shares edges with 2 Y and 10 Zr, and corners with 6 Zr. Through its 6 N, Zr1 shares edges with 2 Y and 10 Zr, and corners with 6 Y. Through its 6 N, Zr2 shares edges with 4 Y and 8 Zr, and corners with 6 Zr (Zr–N–Zr 176 to 178°).", "The ZrN in the mixture lies 16 meV per atom below a measured form, which is in space group Fm-3m (COD 1538058).", "No lower state came from starting with parallel spins."]}, "run_times": {"relaxation_and_ground_state": ["The learned potential PET-MAD, first guess at the structure, which DFT may not use (8 atoms): 11 s on 4 vCPUs (AMD EPYC).", "r²SCAN single point, 5 runs (8 atoms): from 8 s (324 k-points, light settings) to 14 s (864 k-points) on 4 vCPUs (AMD EPYC), summing to 53 s.", "r²SCAN relaxation, 2 runs (8 atoms, 5 steps): 8 s (384 k-points) and 10 s (864 k-points) on 16 vCPUs (AMD EPYC).", "r²SCAN single point with band energies (8 atoms, 432 k-points, bands at 336 k-points): 7 s on 16 vCPUs (AMD EPYC).", "Together these used 11 vCPU-minutes."]}}